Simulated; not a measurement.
{"formula": "Ag2CuPTe4", "space_group": "I-4", "property": "Seebeck coefficient against doping and temperature", "of": {"carriers": "electrons"}, "method": {"name": "Boltzmann equation at a constant relaxation time, on HSE06's bands with spin–orbit coupling, as our own script fitted them to its levels and r²SCAN's", "program": "The DFT code and BoltzTraP2 26.3.1", "known_error": "In our tests on five undoped semimetals at 300 K, it had the wrong sign in two, and missed the measured coefficients by 8 to 79 μV/K, while it gave another, Fe₂VAl, a false gap of about 1 eV. In later tests with the DFT code on ScAs and WSi₂, whose bands overlap by over 1 eV, it had the right signs, and missed their small coefficients by up to 7 μV/K. In our tests on 16 doped crystals with gaps under 1 eV in r²SCAN, it missed 66 measured coefficients by 20 μV/K in the median, and nine in ten by under 70."}, "notes": ["BoltzTraP2 interpolated the bands from 278 k-points that symmetry leaves distinct, and misses further points near the edges by about 2 meV.", "The undoped values hang on the gap, and the coefficient above all on the assumption that electrons and holes have the same relaxation time. At 300 K they hold only for a perfect crystal, since a real one's defects can outnumber so few carriers.", "Each mass is that of one parabolic band with as many electrons and the same conductivity or Seebeck coefficient. Those are of the electrons alone, and count the undoped crystal's own among them.", "The values without an axis are for grains of all orientations side by side.", "While one sign of carrier conducts, the coefficient depends on how the relaxation time changes with energy, and not on its length. The second set of values has scattering in proportion to the density of states, which in doped crystals missed measurements by more, nearly always falling short, and sometimes had the wrong sign.", "The highest power factor is sought among the dopings of 10¹⁷ to 10²¹ per cm³ that give the coefficient the carriers' own sign, and leave the Fermi level within 0.5 eV of the gap.", "Doping only moves the Fermi level in the static crystal's bands, which is crude at 10²¹ per cm³. Phonon drag and polarons are left out, and whether the crystal can be so doped or so heated isn't calculated.", "The remaining notes are on the crystal's structure and ground state.", "r²SCAN+rVV10 puts Cu's and Ag's filled d levels too high, so such a compound's gap is typically 0.6 to 1.1 eV too narrow, and can close."], "caution": "Some of these results are doubtful; see the notes after them.", "values": {"net_doping_per_cm3": [1e+18, 1e+19, 1e+20, 1e+21], "seebeck_coefficient_microvolt_per_K": {"300 K": [-434, -240, -87, -35], "600 K": [-221, -331, -163, -67], "900 K": [20, -197, -219, -91]}, "seebeck_coefficient_with_scattering_by_density_of_states_microvolt_per_K": {"300 K": [-378, -187, -33, 2], "600 K": [6, -248, -84, 2], "900 K": [108, -45, -125, -9]}, "seebeck_coefficient_by_axis_microvolt_per_K": {"a": {"300 K": [-435, -242, -90, -38], "600 K": [-256, -338, -170, -71], "900 K": [-18, -226, -229, -95]}, "c": {"300 K": [-429, -235, -77, -12], "600 K": [-130, -309, -138, -39], "900 K": [114, -106, -184, -64]}}, "conductivity_over_relaxation_time_1e18_per_ohm_m_s": {"300 K": [0.075, 0.75, 6.5, 31], "600 K": [0.12, 0.63, 5.5, 30], "900 K": [0.66, 0.79, 4.5, 28]}, "conductivity_over_relaxation_time_by_axis_1e18_per_ohm_m_s": {"a": {"300 K": [0.082, 0.82, 7.3, 41], "600 K": [0.13, 0.71, 6.4, 39], "900 K": [0.7, 0.89, 5.4, 36]}, "c": {"300 K": [0.062, 0.61, 5.0, 12], "600 K": [0.1, 0.47, 3.8, 12], "900 K": [0.56, 0.59, 2.8, 12]}}, "undoped_seebeck_coefficient_microvolt_per_K": {"300 K": 183, "600 K": 52, "900 K": 50}, "undoped_seebeck_coefficient_with_scattering_by_density_of_states_microvolt_per_K": {"300 K": 495, "600 K": 199, "900 K": 123}, "undoped_seebeck_coefficient_by_axis_microvolt_per_K": {"a": {"300 K": 77, "600 K": 12, "900 K": 13}, "c": {"300 K": 346, "600 K": 138, "900 K": 139}}, "undoped_conductivity_over_relaxation_time_1e18_per_ohm_m_s": {"300 K": 0.0011, "600 K": 0.11, "900 K": 0.66}, "undoped_conductivity_over_relaxation_time_by_axis_1e18_per_ohm_m_s": {"a": {"300 K": 0.00096, "600 K": 0.11, "900 K": 0.71}, "c": {"300 K": 0.0013, "600 K": 0.1, "900 K": 0.57}}, "undoped_carriers_of_each_sign_per_cm3": {"300 K": 5000000000000000.0, "600 K": 7e+17, "900 K": 5.6e+18}, "fermi_level_above_the_conduction_band_bottom_eV": {"300 K": [-0.06, 0.0, 0.11, 0.33], "600 K": [-0.18, -0.07, 0.08, 0.32], "900 K": [-0.21, -0.16, 0.02, 0.29]}, "conductivity_mass_in_electron_masses": {"300 K": [0.37, 0.37, 0.43, 0.9], "600 K": [0.44, 0.45, 0.51, 0.93], "900 K": [0.57, 0.57, 0.63, 1.0]}, "seebeck_mass_in_electron_masses": {"300 K": [0.63, 0.62, 0.66, 1.2], "600 K": [0.68, 0.69, 0.74, 1.1], "900 K": [0.79, 0.8, 0.84, 1.1]}, "highest_power_factor_over_relaxation_time_1e10_W_per_m_K2_s": {"300 K": 5.4, "600 K": 15, "900 K": 26}, "doping_at_that_power_factor_per_cm3": {"300 K": 4e+19, "600 K": 2e+20, "900 K": 4e+20}, "seebeck_coefficient_at_that_power_factor_microvolt_per_K": {"300 K": -142, "600 K": -130, "900 K": -140}, "gap_of_these_bands_eV": 0.37}, "structure": {"cell": {"a": 6.273, "c": 11.466}, "sites": [["Ag", "2a", 0, 0, 0], ["Ag", "2c", 0, 0.5, 0.25], ["Cu", "2b", 0, 0, 0.5], ["P", "2d", 0, 0.5, 0.75], ["Te", "8g", 0.2169, 0.2558, 0.6222]], "relaxed_in": "r²SCAN+rVV10", "starting_structure": "a calculated one from the Alexandria database"}, "ground_state": {"method": "r²SCAN+rVV10", "program": "dft", "energy_above_hull_meV_per_atom": 88, "magnetic_order": "none"}, "notes_on_the_results": {"notes": ["The bands are r²SCAN's, corrected by a fit to HSE06's own levels at 47 k-points. Near the edges the fit misses a point that is left out of it by about 10 meV, on average.", "The bands have a gap of 0.37 eV, against an overlap of 0.05 eV in r²SCAN with spin–orbit coupling. HSE06 was made self-consistent on a thin k-mesh, which can widen a narrow gap by about 0.05 eV.", "Within 0.3 eV of their bottom, the conduction bands have minima at the zone-boundary point k = (0.5, 0.5, 0) (2 valleys) and at Γ (one valley, 0.03 eV higher). Here k is in the reciprocal axes of the conventional cell. Valleys with a barrier of under 15 meV between them count as one.", "If the real crystal has a gap, even HSE06 may leave it too narrow or closed, since the structure was relaxed without one, which can move the bonds that set it.", "The undoped crystal's own electrons and holes change the coefficient by 10 μV/K or more up to 10¹⁸ per cm³ at 600 K and up to 10¹⁹ at 900 K, and the second set's often at heavier doping and lower temperature too. Those values, of which some even have their sign reversed, hang on the gap, and on giving electrons and holes the same relaxation time."]}, "run_times": {"this_property": ["r²SCAN single point (8 atoms, 36 k-points): 11 s on 4 vCPUs (Intel Xeon Platinum 8259CL).", "r²SCAN single point (8 atoms, 432 k-points): 28 s on 4 vCPUs (AMD EPYC).", "r²SCAN single point with band energies, 2 runs (8 atoms, 200 k-points): 17 s (bands at 162 k-points) and 28 s (bands at 476 k-points) on 16 vCPUs (AMD EPYC).", "r²SCAN single point with band energies (8 atoms, 200 k-points, bands at 8 k-points): 16 s on 4 vCPUs (AMD EPYC).", "r²SCAN+SOC single point with band energies, 8 runs (8 atoms, 245 k-points): from 16 s (bands at 5 k-points) to 47 s (bands at 74 k-points) on 16 vCPUs (AMD EPYC), summing to 4.8 min.", "Gaussian-process model of a hybrid's correction to the bands, 4 runs: 2 s each on 4 vCPUs (AMD EPYC), summing to 8 s.", "HSE06+SOC single point with band energies, 3 runs (8 atoms, 16 k-points, light settings): from 1.9 min (bands at 12 k-points) to 2.7 min (bands at 18 k-points) on 16 vCPUs (AMD EPYC), summing to 6.8 min.", "BoltzTraP2, band interpolation and Boltzmann transport (8 atoms, 10 bands, 278 irreducible k-points): 14 s on 4 vCPUs (AMD EPYC).", "BoltzTraP2, band interpolation and search for valleys (8 atoms, 10 bands, 278 irreducible k-points): 12 s on 4 vCPUs (AMD EPYC).", "Together these used 3.4 vCPU-hours."]}}